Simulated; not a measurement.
{"formula": "Sr2CuF6", "space_group": "Cmce", "property": "Raman spectrum", "method": {"name": "harmonic modes at Γ, from force constants by displacements in r²SCAN, and Raman tensors by perturbation theory in PBEsol, with Placzek's formula for a powder's areas at 532 nm and 300 K, off resonance", "program": "The DFT code, with our own scripts for the modes, their symmetries and their areas", "known_error": "In our tests on 11 magnets with a gap, ten of them with a U, half of 62 measured Raman lines were met within 1.2%, and nine in ten within 3.8%."}, "notes": ["Strongest means of largest area. Widths aren't calculated, and a narrow line may stand taller.", "At third order the DFT code takes a magnet only in a GGA without a U, whose gap is usually far too narrow, and the response may then be several times too large. So the lines' areas, the permittivity and any longitudinal frequency are unsettled, and nothing that rests on them counts as a value.", "Only a few kinds of bond are examined in naming a mode's motion, so it may also stretch others.", "Scattering by magnons is left out.", "The remaining notes are on the crystal's structure and ground state.", "r²SCAN can choose the wrong magnetic order, or give one to a crystal that really has none."], "caution": "Some of these results are doubtful; see the notes after them.", "values": {"lines_allowed_by_symmetry": 24, "strongest_line_cm-1": null, "strongest_line_percent_of_area": null, "strongest_line_efficiency_1e-9_per_cm_per_sr": null, "total_efficiency_1e-9_per_cm_per_sr": null, "lines": [{"frequency_cm-1": 42, "symmetry": "B1g", "area_percent_of_strongest": null, "kinetic_energy_and_motion": "F 91%; turns CuF₄ groups"}, {"frequency_cm-1": 51, "symmetry": "B2g", "area_percent_of_strongest": null, "kinetic_energy_and_motion": "F 92%; turns CuF₄ groups"}, {"frequency_cm-1": 112, "symmetry": "B1g", "area_percent_of_strongest": null, "kinetic_energy_and_motion": "Sr 76%, F 24%"}, {"frequency_cm-1": 113, "symmetry": "B2g", "area_percent_of_strongest": null, "kinetic_energy_and_motion": "Sr 78%, F 22%"}, {"frequency_cm-1": 124, "symmetry": "B3g", "area_percent_of_strongest": null, "kinetic_energy_and_motion": "Sr 94%"}, {"frequency_cm-1": 150, "symmetry": "B1g", "area_percent_of_strongest": null, "kinetic_energy_and_motion": "Sr 92%"}, {"frequency_cm-1": 182, "symmetry": "Ag", "area_percent_of_strongest": null, "kinetic_energy_and_motion": "F 53%, Sr 47%"}, {"frequency_cm-1": 188, "symmetry": "Ag", "area_percent_of_strongest": null, "kinetic_energy_and_motion": "F 69%, Sr 31%"}, {"frequency_cm-1": 192, "symmetry": "B2g", "area_percent_of_strongest": null, "kinetic_energy_and_motion": "Sr 98%"}, {"frequency_cm-1": 198, "symmetry": "Ag", "area_percent_of_strongest": null, "kinetic_energy_and_motion": "F 96%"}, {"frequency_cm-1": 230, "symmetry": "B1g", "area_percent_of_strongest": null, "kinetic_energy_and_motion": "F 86%; turns CuF₄ groups"}, {"frequency_cm-1": 231, "symmetry": "B3g", "area_percent_of_strongest": null, "kinetic_energy_and_motion": "F 100%"}, {"frequency_cm-1": 231, "symmetry": "B2g", "area_percent_of_strongest": null, "kinetic_energy_and_motion": "F 86%; turns CuF₄ groups"}, {"frequency_cm-1": 243, "symmetry": "B1g", "area_percent_of_strongest": null, "kinetic_energy_and_motion": "F 95%"}, {"frequency_cm-1": 250, "symmetry": "Ag", "area_percent_of_strongest": null, "kinetic_energy_and_motion": "F 83%, Sr 17%; bends CuF₄ groups"}, {"frequency_cm-1": 253, "symmetry": "B3g", "area_percent_of_strongest": null, "kinetic_energy_and_motion": "F 99%; bends CuF₄ groups"}, {"frequency_cm-1": 270, "symmetry": "B3g", "area_percent_of_strongest": null, "kinetic_energy_and_motion": "F 96%; turns CuF₄ groups"}, {"frequency_cm-1": 302, "symmetry": "B2g", "area_percent_of_strongest": null, "kinetic_energy_and_motion": "F 98%"}, {"frequency_cm-1": 307, "symmetry": "B1g", "area_percent_of_strongest": null, "kinetic_energy_and_motion": "F 97%"}, {"frequency_cm-1": 347, "symmetry": "B3g", "area_percent_of_strongest": null, "kinetic_energy_and_motion": "F 99%"}, {"frequency_cm-1": 365, "symmetry": "B2g", "area_percent_of_strongest": null, "kinetic_energy_and_motion": "F 100%; stretches Cu–F antisymmetrically"}, {"frequency_cm-1": 368, "symmetry": "B1g", "area_percent_of_strongest": null, "kinetic_energy_and_motion": "F 100%; stretches Cu–F antisymmetrically"}, {"frequency_cm-1": 494, "symmetry": "B3g", "area_percent_of_strongest": null, "kinetic_energy_and_motion": "F 100%; stretches Cu–F symmetrically"}, {"frequency_cm-1": 496, "symmetry": "Ag", "area_percent_of_strongest": null, "kinetic_energy_and_motion": "F 98%; stretches Cu–F symmetrically"}], "optical_modes_by_where_symmetry_allows_them": {"Raman": "5Ag + 7B1g + 6B2g + 6B3g", "infrared": "8B1u + 7B2u + 6B3u", "neither Raman nor infrared": "6Au"}, "mean_electronic_permittivity_in_PBEsol": null}, "structure": {"cell": {"a": 16.4, "b": 5.72, "c": 5.717}, "sites": [["Sr", "8d", 0.3384, 0, 0], ["Cu", "4a", 0, 0, 0], ["F", "8e", 0.25, 0.2567, 0.25], ["F", "16g", 0.0805, 0.1666, 0.167]], "relaxed_in": "r²SCAN", "starting_structure": "a measured one from the Crystallography Open Database"}, "ground_state": {"method": "r²SCAN", "program": "dft", "energy_above_hull_meV_per_atom": 2, "magnetic_order": "ferromagnetic", "kind_of_order_is_decided_in_this_method": false}, "notes_on_the_results": {"notes": ["Its lines under 50 cm⁻¹ aren't counted among the strongest, in the shares or in the efficiencies. They lie close to the laser's own line, and their areas go nearly as the inverse square of an unsure frequency. As calculated, and in percent of the strongest line above 50 cm⁻¹, the area is 4 at 42 cm⁻¹.", "By the unsettled areas, the line of largest area above 50 cm⁻¹, at 496 cm⁻¹ and of symmetry Ag, has an efficiency of 54.0 × 10⁻⁹ per cm and steradian, and 36% of the area of all the lines above 50 cm⁻¹. Together, they have 148 × 10⁻⁹ per cm and steradian.", "In the vibration at 496 cm⁻¹, with the largest move of an atom taken as 0.1 Å, the first-order changes of length include +0.10 Å for Cu–F (1.89 Å long) and −0.06 to +0.01 Å for Sr–F (2.47 to 2.51 Å long, and changing most at 2.51).", "For the three strongest lines above 50 cm⁻¹ by the unsettled areas, the sites with at least 15% of the kinetic energy are: F2 (98%) in the Ag line at 496 cm⁻¹; F2 (86%) in the B2g line at 231 cm⁻¹; F2 (83%) in the B1g line at 230 cm⁻¹. An element's sites are numbered in the structure's order.", "With a least direct gap of only 1.70 eV in PBEsol, the Raman strengths are rough, and in our test a gap of 1.2 eV gave ZnO the wrong strongest line. They grow fast as a gap narrows, so any error in the gap shows in them, and a laser of 2.33 eV that is near the real gap, or above it, gives other strengths, by resonance.", "A separate calculation of its harmonic spectrum, by frozen waves, found no imaginary mode at its own wavevectors.", "The remaining notes are on the crystal's structure and ground state.", "Learned potentials relaxed some other structures of this formula and put them higher, and DFT didn't calculate them, so one may still be lower.", "The magnetic order is undecided, since the lowest states are too close to rank with confidence.", "Without a U, the gap in r²SCAN of a compound with moments on an open d shell can be several times too narrow."]}, "run_times": {"this_property": ["r²SCAN finite-difference Γ-point phonons with their ground state (18 atoms, 75 k-points, spin-polarised): 7.7 min on 16 vCPUs (AMD EPYC).", "PBEsol single point, 3 runs (18 atoms, spin-polarised): from 11 s (36 k-points) to 29 s (160 k-points) on 4 vCPUs (AMD EPYC), summing to 53 s.", "PBEsol DFPT Raman tensors and χ⁽²⁾ with their ground state (18 atoms, 4×4×4 k-mesh, 4×4×4 k-mesh for the field's response in a reduced basis, spin-polarised): 14 min on 16 vCPUs (AMD EPYC).", "PBEsol single point with band energies, 2 runs (18 atoms, 160 k-points, spin-polarised): 13 s (bands at 34 k-points) and 18 s (bands at 64 k-points) on 16 vCPUs (AMD EPYC).", "Together these used 5.9 vCPU-hours."]}}